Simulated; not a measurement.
{"formula": "Sr2RhIrZn6", "space_group": "R-3m", "property": "orbital make-up of the electronic states", "method": {"name": "r²SCAN, with Löwdin's projections of the states", "program": "our DFT code", "known_error": "In our tests on 61 crystals, our DFT code and VASP agreed within 0.05 eV on a centre and 1 point on a share nine times in ten, but another choice of orbitals often changes a share by 10 to 60% of itself, and typically moves a centre by 0.1 eV, or by 0.3 for an early metal's d and 0.7 for a metal's p."}, "notes": ["Our DFT code projects the states on free atoms' orbitals, made orthogonal by Löwdin's method, and our own script averages over energy, so counts and shares are approximate.", "A shell's centre is the mean energy of the middle 80% of its filled states, over all its element's atoms, and its marks are the means around their 10% and 90% points. Its count includes its share of the bonds, so a formally empty shell has one too.", "In our tests against measurement (in arXiv:1505.05245 and arXiv:2007.11150), r²SCAN put the d states of Zn and Cd 1.6 to 3.2 eV too high.", "Energies are from the Fermi level, and states are counted down to −12 eV, or −17 for Zn 3d. A shell may have gaps between its marks, so its centre is a mean and needn't be a level. Weight in a distant band can pull a mark far out, and the centre too.", "Densities of states are of both spins, and are converged to about 5%, except beside narrow peaks and in dips. Those at the Fermi level are averaged over about 0.1 eV, so beside a steep edge they take in its tail.", "The empty d shell of Sr is projected on for the shares, and not for the counts.", "The d shell of Sr is wide enough to take in part of the neighbours' states, so its weight at the Fermi level can be too high.", "These states are calculated without spin–orbit coupling, which would split Ir 5d."], "caution": "Some of these results are doubtful; see the notes after them.", "values": {"filled_shells": {"Rh 4d": {"electrons_per_atom": 9.0, "centre_eV": -2.63, "lower_mark_eV": -4.7, "upper_mark_eV": -1.6}, "Ir 5d": {"electrons_per_atom": 8.7, "centre_eV": -2.65, "lower_mark_eV": -5.1, "upper_mark_eV": -1.6}, "Zn 3d": {"electrons_per_atom": 10.0, "centre_eV": -7.29, "lower_mark_eV": -7.7, "upper_mark_eV": -7.0}}, "states_at_the_fermi_level_per_eV_per_atom": 0.31, "mean_states_per_eV_per_atom_in_ranges_from_the_fermi_level": {"−1.5 to 0 eV": 0.28, "−0.3 to 0 eV": 0.31, "0 to 0.3 eV": 0.32, "0 to 1.5 eV": 0.48}, "shares_at_the_fermi_level_percent": {"Sr 4d": 35, "Ir 5d": 8, "Rh 4d": 7, "Zn 3d": 2, "the rest": 48}, "states_at_the_fermi_level_per_eV_per_atom_of_its_element": {"Sr 4d": 0.54, "Rh 4d": 0.2, "Ir 5d": 0.25, "Zn 3d": 0.009}}, "structure": {"cell": {"a": 6.514, "c": 17.373}, "sites": [["Sr", "6c", 0, 0, 0.2095], ["Rh", "3a", 0, 0, 0], ["Ir", "3b", 0, 0, 0.5], ["Zn", "18h", 0.1423, 0.8577, 0.6061]], "relaxed_in": "r²SCAN", "starting_structure": "a calculated one from the Alexandria database"}, "ground_state": {"method": "r²SCAN", "program": "our DFT code", "energy_above_hull_meV_per_atom": 0, "magnetic_order": "none"}, "notes_on_the_results": {"notes": ["Within 1.5 eV of the Fermi level the density of states, per eV and atom and averaged over about 0.1 eV, is highest (0.71) at +0.70 eV. Within 1.5 eV of the Fermi level it is lowest (0.078) at −1.35 eV.", "The rest of the states lies in shells that aren't named, such as most elements' outer s, or in no orbital, as between the atoms. At the Fermi level it is so large that the named shells are a poor description. Most metals' empty p shells aren't projected on, so their neighbours' counts and shares take in part of that weight.", "The remaining notes are on the crystal's structure and ground state.", "The crystal's relaxation began in space group P-1 with 10 atoms in the primitive cell, and ended within 0.03 Å of the higher symmetry of space group R-3m."]}, "run_times": {"this_property": ["Our DFT code, r²SCAN single point with density of states, 2 runs (10 atoms, 294 k-points, 12×12×12 k-mesh for the density of states): 47 to 53 s each on 16 vCPUs (AMD EPYC).", "Of these, the runs added for the analysis of the shells (methods run: r²SCAN) used 13 vCPU-minutes.", "Of these, the runs added for the analysis of the Fermi level (methods run: r²SCAN) used 14 vCPU-minutes.", "A calculation may also rest on runs that weren't added for it."]}}